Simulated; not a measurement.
{"formula": "Ba2CuCl6", "space_group": "P2_1/c", "property": "Bader charges", "method": {"name": "r²SCAN+U+rVV10 (U = 3 eV on Cu), with Bader's analysis of the density", "program": "our DFT code", "known_error": "In our tests on over 100 crystals, our DFT code's and VASP's mean charges of an element differed by 0.01 e in the median, and by about 0.3 e at most, in perchlorates, where our DFT code's match a calculation with all the electrons."}, "notes": ["Sites are numbered by element in the order of the structure's list, and are given only where an element's atoms differ by 0.05 e or more.", "A Bader charge is not an oxidation state: in a salt it's usually smaller, and in an alloy it also counts how the atoms share the space.", "Our own script averages the atoms' charges, and gives any maximum of the density on a bond between two like atoms of a non-metal or metalloid to those atoms.", "The remaining notes are on the crystal's structure and ground state.", "In our tests on five chlorides and bromides, the gap in r²SCAN with a U was up to 1.5 eV too narrow.", "r²SCAN+U+rVV10 can choose the wrong magnetic order, or give one to a crystal that really has none."], "caution": "The crystal's structure or ground state is in some doubt; see the notes after the results.", "structure": {"cell": {"a": 6.364, "b": 8.148, "c": 11.246, "beta": 123.09}, "sites": [["Ba", "4e", 0.2911, 0.1112, 0.7365], ["Cu", "2a", 0, 0, 0], ["Cl", "4e", 0.1597, 0.0128, 0.2383], ["Cl", "4e", 0.2227, 0.6881, 0.0484], ["Cl", "4e", 0.3469, 0.1483, 0.0371]], "relaxed_in": "r²SCAN+U+rVV10 (U = 3 eV on Cu)", "starting_structure": "a calculated one from the Alexandria database"}, "values": {"mean_charges_e": {"Ba": 1.62, "Cu": 1.01, "Cl": -0.71}, "charges_of_unlike_sites_e": {"Cl1": -0.67, "Cl2": -0.78, "Cl3": -0.68}, "mean_basin_volumes_Å3": {"Ba": 25.6, "Cu": 10.9, "Cl": 30.3}}, "ground_state": {"method": "r²SCAN+U+rVV10", "program": "our DFT code", "energy_above_hull_meV_per_atom": 10, "magnetic_order": "ferromagnetic", "kind_of_order_is_decided_in_this_method": false}, "notes_on_the_results": {"notes": ["The remaining notes are on the crystal's structure and ground state.", "The magnetic order is undecided, since the lowest states are too close to rank with confidence."]}, "run_times": {"this_property": ["Our DFT code, r²SCAN+U+rVV10 single point with Bader charges (18 atoms, 72 k-points, spin-polarised): 37 s on 16 vCPUs (AMD EPYC)."]}}